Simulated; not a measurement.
{"formula": "YbMgCd2", "space_group": "Fm-3m", "property": "plasma frequency and Fermi velocity", "method": {"name": "r²SCAN", "program": "The DFT code and BoltzTraP2 26.3.1", "known_error": "In our tests on 28 metals, its plasma frequencies missed the measured ones by 13% in the median and were mostly too high, most of all in the magnets Fe and FeSn, at 1.7 and 2.6 times the measured."}, "notes": ["BoltzTraP2 interpolated the bands from 84 irreducible k-points. The sums over the Fermi surface are at 300 K, without spin–orbit coupling. The plasma frequency is Drude's, unscreened. All electrons are taken to have one mean free path λ, which isn't calculated. Correlations that make electrons heavier are left out.", "The remaining notes are on the crystal's structure and ground state.", "r²SCAN binds trivalent Yb too weakly, by about 0.6 eV for each Yb atom beyond its usual error, and divalent YbCl₂ by 0.4, in our tests against measurement. It also puts Yb's filled 4f levels too high, which narrows the gap of a compound of divalent Yb or closes it."], "caution": "The crystal's structure or ground state is in some doubt; see the notes after the results.", "values": {"plasma_frequency_eV": 4.43, "rms_fermi_velocity_1e5_m_per_s": 4.82, "resistivity_times_mean_free_path_1e-16_ohm_m2": 12.8}, "structure": {"cell": {"a": 7.181}, "sites": [["Yb", "4a", 0, 0, 0], ["Mg", "4b", 0.5, 0.5, 0.5], ["Cd", "8c", 0.25, 0.25, 0.25]], "relaxed_in": "r²SCAN", "starting_structure": "a calculated one from the Alexandria database"}, "ground_state": {"method": "r²SCAN", "program": "dft", "energy_above_hull_meV_per_atom": 0, "magnetic_order": "none"}, "notes_on_the_results": {"notes": ["On their own k-mesh, these sums have 0.75 states per eV and atom at the Fermi level.", "The remaining notes are on the crystal's structure and ground state.", "Spin–orbit coupling takes the ground state's density of states at the Fermi level from 0.76 to 1.59 per eV per atom. So large a change may come from a sharp peak, and is then unreliable."]}, "run_times": {"this_property": ["r²SCAN single point with band energies, 3 runs (4 atoms, 8×8×8 k-mesh): from 4 s (bands at 35 k-points) to 8 s (bands at 320 k-points) on 4 vCPUs (AMD EPYC), summing to 18 s.", "BoltzTraP2, band interpolation and Boltzmann transport, 2 runs (4 atoms, 10 bands): 31 s (35 irreducible k-points) and 32 s (84 irreducible k-points) on 4 vCPUs (AMD EPYC).", "Together these used 5.4 vCPU-minutes."]}}